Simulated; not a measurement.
{"formula": "Zr4AuGa", "space_group": "P4/mcc", "property": "plasma frequency and Fermi velocity", "method": {"name": "r²SCAN", "program": "The DFT code and BoltzTraP2 26.3.1", "known_error": "In our tests on 28 metals, its plasma frequencies missed the measured ones by 13% in the median and were mostly too high, most of all in the magnets Fe and FeSn, at 1.7 and 2.6 times the measured."}, "notes": ["BoltzTraP2 interpolated the bands from 548 irreducible k-points. The sums over the Fermi surface are at 300 K, without spin–orbit coupling. The plasma frequency is Drude's, unscreened. All electrons are taken to have one mean free path λ, which isn't calculated. Correlations that make electrons heavier are left out."], "values": {"plasma_frequency_eV": 2.94, "rms_fermi_velocity_1e5_m_per_s": 2.49, "resistivity_times_mean_free_path_1e-16_ohm_m2": 15.9, "lowest_plasma_frequency_eV": 2.34, "highest_plasma_frequency_eV": 3.86, "resistivity_times_mean_free_path_along_best_axis_1e-16_ohm_m2": 9.97, "resistivity_times_mean_free_path_along_worst_axis_1e-16_ohm_m2": 22.7}, "structure": {"cell": {"a": 6.777, "c": 5.432}, "sites": [["Zr", "8m", 0.1579, 0.3486, 0], ["Au", "2a", 0, 0, 0.25], ["Ga", "2c", 0.5, 0.5, 0.25]], "relaxed_in": "r²SCAN", "starting_structure": "a calculated one from the Alexandria database"}, "ground_state": {"method": "r²SCAN", "program": "dft", "energy_above_hull_meV_per_atom": 41, "magnetic_order": "none"}, "notes_on_the_results": {"notes": ["The plasma frequency is 2.34 eV in the ab plane and 3.86 along c, with a root mean square of 2.94. On their own k-mesh, these sums have 1.10 states per eV and atom at the Fermi level.", "The resistivity times λ is 22.7 × 10⁻¹⁶ Ω m² in the ab plane and 9.97 along c, with a harmonic mean of 15.9."]}, "run_times": {"this_property": ["r²SCAN single point with band energies (12 atoms, 160 k-points, bands at 42 k-points): 22 s on 4 vCPUs (Intel Xeon).", "r²SCAN single point with band energies, 6 runs (12 atoms, 160 k-points): from 6 s (bands at 90 k-points) to 32 s (bands at 320 k-points) on 16 vCPUs, summing to 1.7 min.", "BoltzTraP2, band interpolation and Boltzmann transport, 4 runs (12 atoms, 12 bands): from 4 s (42 irreducible k-points) to 7 s (548 irreducible k-points) on 4 vCPUs (AMD EPYC), summing to 21 s.", "Together these used 30 vCPU-minutes."]}}